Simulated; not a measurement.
{"step": "MoO(OH)Cl* → MoO(OH)* + Cl*", "face": "β-Mo₂N(001)", "about": "Part of a network of reactions for the thermal atomic layer deposition of Mo2N on itself. The slab was cut from the crystal at rev-vdW-DF2's lattice (a = 4.244, c = 7.987 Å), and is 10.3 Å thick, with its lowest 67% of atoms held and Mo and N outermost. In rev-vdW-DF2 it had the lowest surface energy of 12 endings with the film's own formula, of 8 low-index faces that aren't polar, each in its smallest cell. In rev-vdW-DF2's tests of this slab with Cl, CO and an adatom, a finer k-mesh than the energies' moved an energy of adsorption by up to 0.03 eV (1.3%), a wider cell (where the site was the same) by 0.01 eV (0.4%), and more held layers by 0.01 eV (0.6%), where the percentages are of those energies' mean size. In rev-vdW-DF2 3.5% of the bulk crystal's phonon modes are imaginary, down to 125i cm⁻¹, so it may distort, though this slab didn't. By that functional's static energies this ending would take up more N wherever the film is stable, so a lone fragment here binds to a face that would probably be partly covered. Vibrations are taken on a rigid slab, so by the reduced mass the stretch of a bond to one of its N, other than H's, can be a quarter or more too low. The film is taken to be this form of the crystal, though it may grow in another, or be amorphous.", "method": "Plane-wave PAW DFT in our DFT code. rev-vdW-DF2 made the structures and vibrations, from starts that learned potentials proposed, and r²SCAN+rVV10, optB88-vdW and RPBE are single points on those structures. optB88-vdW is close kin to rev-vdW-DF2, so their agreement shows little, and RPBE has no dispersion, so it binds large fragments too weakly. A star marks what is adsorbed. Each fragment is alone in its cell on a clean face, where a film that grows is crowded and rough. Energies are electronic, with no zero-point energy unless they say so. The slab is Mo72N36, with its lowest 72 atoms held, in a cell of 1.08 nm² by 25 Å, with a dipole correction. Its k-mesh is 2×2 shifted for structures and 3×3 shifted for energies, which are extrapolated from a Gaussian smearing of 0.2 eV. Each energy had a search for lower electronic states. rev-vdW-DF2's also tested for a magnet, and the other methods have spin only where it found one. Wavenumbers are with the slab held still, so by the reduced mass the stretch of a bond to one of its atoms is too low, by up to about half where that atom is much the lighter. Reactants and products are each at their lowest found, and apart, from runs that aren't among those timed here. Atoms count as bonded within 1.22 times the sum of their covalent radii plus 0.1 Å, and hollows of different stacking aren't told apart.", "search": "The learned potential PET-MAD began 18 scans and 40 guesses with the bonds half made, and refined the lowest, which it also tried at 24 other places. Another learned potential climbed from 32 copies of the lowest tops. DFT tried 3 of the lowest paths, and a lower one may exist. Moves between sites and conformers are taken to be faster than the step. One calculator jumped between all these structures, which is the likely cause of any warning on its trajectory's energy.", "known_errors": ["Against 15 barriers of small molecules on Ru, Rh, Ir and NiAl, derived from measurements (three are those of functionals that match molecular beams, one of them RPBE), the mean absolute error was 0.41 eV (46% of the mean size) in rev-vdW-DF2, 0.50 (55%) in r²SCAN+rVV10, 0.35 (39%) in optB88-vdW and 0.16 (18%) in RPBE. On average rev-vdW-DF2 put the 7 from the gas 0.56 eV (77%) too low, the 5 splittings on the surface 0.29 eV (31%) too low and the 3 recombinations 0.28 eV (22%) too high. In rev-vdW-DF2, 29 differences between them of over 0.2 eV (0.87 on average) were 58% off, and 86% had the right sign. So rev-vdW-DF2 missed our pass mark (0.2 eV and 25%, with differences under 50% off and 85% right in sign). RPBE met it. Trends between faces are barely tested. No measured case had a halogen, a precursor or a large ligand, or was on Mo or a silicide.", "In all 26 whole reactions that were checked against tabulated enthalpies (of metal halides, carbonyls and RuO₄), all four methods put the way from the gaseous precursor to the film too far uphill, by a mean 1.6 to 1.9 eV a molecule (47% to 57% of the mean size). Their spread doesn't show this error, and how it's shared among the steps is unknown.", "A random 162 steps were searched again on PET-MAD alone, about three times as hard and from another seed. In rev-vdW-DF2 its top was over 0.1 eV lower (about 14% of a typical barrier) in 24, and that much higher in 11. Only 10 of the lower ones were converged saddles that lead to the products, and those were at most 0.5 eV lower.", "As a test of the program alone, VASP made r²SCAN+rVV10 single points on the same structures for 1099 steps of smaller fragments without spin. Its barriers differed from our DFT code's by a mean 0.004 eV (0.6% of their mean size), and by at most 0.03."], "outcome": "The top is a saddle that was converged on DFT's forces, with a negative curvature along its mode. DFT relaxations from its two sides gave the structures before and after it. Those could stop at 0.05 eV/Å, so either may be a shelf and no true minimum.", "top_above_the_reactants_eV": {"rev-vdW-DF2": 0.15, "r²SCAN+rVV10": 0.21, "optB88-vdW": 0.11, "RPBE": 0.12, "range": "0.10 eV, 68% of their mean size (0.10 eV without RPBE)"}, "reaction_energy_eV": {"rev-vdW-DF2": -0.3, "r²SCAN+rVV10": -0.23, "optB88-vdW": -0.29, "RPBE": -0.24, "range": "0.07 eV, 26% of their mean size (0.07 eV without RPBE)", "signs": "agree"}, "rates": {"about": "By transition-state theory, at kT/h over the highest in free energy of the top and the two sides, with no tunnelling, diffusion or count of equivalent paths. Where two fragments meet, a constant is per site, and is to be multiplied by both coverages. The adsorbate's atoms vibrate harmonically on a rigid slab, with imaginary modes and those under 50 cm⁻¹ raised to that, which understates the entropy of what is loosely bound.", "°C": [200, 300, 400], "forward": {"rev-vdW-DF2_zero_point_change_to_the_top_eV": -0.01, "rev-vdW-DF2_prefactor_over_the_top_at_300_°C_per_s": "2.2e+12", "log10_rate_constant_per_s": {"rev-vdW-DF2": [10.8, 11.1, 11.3], "r²SCAN+rVV10": [10.2, 10.6, 10.9], "optB88-vdW": [11.3, 11.5, 11.6], "RPBE": [11.1, 11.3, 11.5], "range": [1.1, 0.9, 0.7], "range_without_RPBE": [1.1, 0.9, 0.7]}}, "backward": {"rev-vdW-DF2_zero_point_change_to_the_top_eV": 0.0, "rev-vdW-DF2_prefactor_over_the_top_at_300_°C_per_s": "2.3e+12", "log10_rate_constant_per_s": {"rev-vdW-DF2": [7.5, 8.3, 8.9], "r²SCAN+rVV10": [7.6, 8.5, 9.0], "optB88-vdW": [8.1, 8.8, 9.4], "RPBE": [8.4, 9.1, 9.6], "range": [0.9, 0.8, 0.7], "range_without_RPBE": [0.6, 0.5, 0.5]}}}, "in_rev-vdW-DF2": {"apart": {"MoO(OH)Cl*": "Mo to 4 Mo; Cl to 1 Mo; O to 1 Mo (×2)", "MoO(OH)*": "Mo to 4 Mo; O to 1 Mo (×2)", "Cl*": "Cl to 2 Mo"}, "along_the_path": {"before": {"eV_against_the_top_on_the_structures_mesh": -0.03, "parting_Mo1–Cl2_Å": 2.79, "bonded": "Mo to 4 Mo; Cl to 1 Mo; O to 1 Mo (×2)"}, "top": {"eV_against_the_top_on_the_structures_mesh": 0.0, "parting_Mo1–Cl2_Å": 3.25, "bonded": "Mo to 4 Mo; Cl to 1 Mo; O to 1 Mo (×2)"}, "after": {"eV_against_the_top_on_the_structures_mesh": -0.2, "parting_Mo1–Cl2_Å": 3.97, "bonded": "Mo to 4 Mo; Cl to 2 Mo; O to 1 Mo (×2)"}}, "at_the_top": {"bonds_to_the_slab_Å": {"Mo1–Mo(s)": [2.46, 2.71, 2.78, 3.01], "Cl2–Mo(s)": [2.46], "O3–Mo(s)": [2.15], "O5–Mo(s)": [2.02]}, "own_bonds_Å": {"Mo1–O3": 2.03, "O3–H4": 0.97, "Mo1–O5": 1.82}, "bader_charge_e": -1.18, "bader_charges_e": {"Mo1": 1.0, "Cl2": -0.62, "O3": -1.16, "H4": 0.58, "O5": -0.97}, "work_function_eV": {"clean": 4.15, "with_it": 4.37}, "d_band_centre_of_the_bonded_atoms_when_clean_eV": -0.3, "largest_move_of_a_slab_atom_Å": 0.18, "wavenumbers_cm-1": "50i 88 106 131 174 193 239 243 337 411 449 565 708 730 3642", "structure_Å": "Mo1 0.00 0.00 1.55; Cl2 -2.44 -2.08 2.07; O3 -1.59 1.21 1.93; H4 -2.37 0.89 2.41; O5 1.09 -1.43 1.82; Mo(s) 1.20 1.23 -0.21; Mo(s) -1.75 -1.66 -0.24; Mo(s) 1.20 -1.70 -0.19; Mo(s) -1.71 1.29 -0.22"}}, "run_times": ["a search for a fragment's poses with the learned potential PET-MAD (113 atoms): 840 s on 16 vCPUs (AMD EPYC).", "a search for a step's saddles with the learned potential PET-MAD (113 atoms): 1,207 s on 16 vCPUs (AMD EPYC).", "rev-vdW-DF2 search for a saddle and its ends in our DFT code, with the learned potential PET-MAD choosing the steps, 2 runs (113 atoms): 852 to 2,818 s each on 16 vCPUs (AMD EPYC).", "rev-vdW-DF2 relaxation of a slab in our DFT code (108 atoms): 56 s on 16 vCPUs (AMD EPYC).", "rev-vdW-DF2 single point on a slab in our DFT code, with a search for lower electronic states, 3 runs (108 to 113 atoms): 35 to 781 s each on 16 vCPUs (AMD EPYC, Intel Xeon).", "r²SCAN+rVV10 single point on a slab in our DFT code, with a search for lower electronic states, 2 runs (108 to 113 atoms): 332 to 638 s each on 16 vCPUs (Intel Xeon).", "optB88-vdW single point on a slab in our DFT code, with a search for lower electronic states, 2 runs (108 to 113 atoms): 133 to 247 s each on 16 vCPUs (Intel Xeon).", "RPBE single point on a slab in our DFT code, with a search for lower electronic states, 2 runs (108 to 113 atoms): 111 to 180 s each on 16 vCPUs (Intel Xeon).", "searches for saddles and their ends with a learned potential, and not DFT (113 atoms): 35 s on one shared H100.", "rev-vdW-DF2 force constants of an adsorbate by finite differences in our DFT code (113 atoms): 504 s on 16 vCPUs (AMD EPYC)."]}